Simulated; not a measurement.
{"formula": "Pt3I8", "space_group": "P4_12_12", "property": "relaxed structure and formation energy", "method": {"name": "r²SCAN+rVV10", "program": "our DFT code"}, "notes": ["A learned potential took the relaxation's first steps, and DFT finished it. No distortion of lower symmetry was looked for, except any that an order of spins or orbitals brings, so the crystal may be unstable against one.", "The values with spin–orbit coupling rest on a further run, with no atom moved. All the others leave it out. In our tests on six compounds, our DFT code and VASP differed by 0.01 eV per atom on average in the coupling's effect on the formation energy.", "The hull is built from a list of measured and predicted phases of these elements, in the same method. Most of those were relaxed by a learned potential and then loosely by DFT, which in a few left the potential's cell as it was.", "In our tests the cohesive energies of 22 transition metals missed by 0.4 eV per atom on average, and a compound carries its elements' errors in proportion.", "A label such as Pt1 counts that element's sites, in the structure's order.", "The formation energy is relative to fcc Pt and solid I₂.", "Our list of phases has no other structure of this formula, so none was compared.", "With spin–orbit coupling a gap in r²SCAN+rVV10 is usually too narrow, so it needn't be nearer the real one than the gap without."], "caution": "Some of these results are doubtful; see the notes after them.", "values": {"formation_energy_eV_per_atom": -0.185, "energy_above_hull_meV_per_atom": 0, "cohesive_energy_eV_per_atom": 2.91, "band_gap_eV": 0.65, "gap_is_direct": true, "least_direct_gap_eV": 0.65, "density_g_per_cm3": 7.29, "volume_Å3_per_atom": 33.13, "magnetic_order": "none", "formation_energy_with_spin_orbit_eV_per_atom": -0.151, "band_gap_with_spin_orbit_eV": 0.53, "least_direct_gap_with_spin_orbit_eV": 0.53, "dimensions_of_bonding": 3, "is_polar": false, "nearest_neighbours_Å": {"Pt–I": 2.62}, "neighbours": {"Pt1": "6 I (2 at 2.65, 2 at 2.72 and 2 at 2.73 Å) [PtI₆ octahedron, angles 85 to 94°]", "Pt2": "6 I (4 at 2.62 to 2.65 and 2 at 3.11 to 3.12 Å)", "I1": "2 Pt at 2.63 and 2.65 Å (98° apart)", "I2": "2 Pt at 2.72 and 3.12 Å (169° apart)", "I3": "2 Pt at 2.64 and 2.65 Å (95° apart)", "I4": "3 Pt (1 at 2.62, 1 at 2.73 and 1 at 3.11 Å, the nearest two 93° apart)"}, "shortest_distances_of_other_pairs_Å": {"Pt–Pt": 3.89}, "lowest_mixture_of_other_formulas": [{"formula": "PtI3", "space_group": "C2/c", "share_of_atoms": 0.667, "formation_energy_eV_per_atom": -0.183, "structure_is_from": "the Materials Project"}, {"formula": "Pt7I15", "space_group": "Im-3m", "share_of_atoms": 0.333, "formation_energy_eV_per_atom": -0.19, "structure_is_from": "our own calculations"}], "energy_above_that_mixture_meV_per_atom": 0}, "structure": {"cell": {"a": 11.653, "c": 10.733}, "sites": [["Pt", "4a", 0.1237, 0.1237, 0], ["Pt", "8b", 0.1245, 0.3709, 0.7563], ["I", "8b", 0.0984, 0.3753, 0.5129], ["I", "8b", 0.1091, 0.8746, 0.5235], ["I", "8b", 0.1169, 0.1449, 0.7541], ["I", "8b", 0.1278, 0.3575, -0.0003]], "relaxed_in": "r²SCAN+rVV10", "before_relaxation": {"source": "a calculated one from the Materials Project", "space_group": "P4_12_12", "cell": {"a": 12.056, "c": 10.913}, "sites": [["Pt", "4a", 0.1238, 0.1238, 0], ["Pt", "8b", 0.1168, 0.3687, 0.7661], ["I", "8b", 0.0877, 0.3776, 0.5273], ["I", "8b", 0.0996, 0.876, 0.5281], ["I", "8b", 0.1115, 0.1513, 0.7583], ["I", "8b", 0.1274, 0.3489, 0.0034]]}}, "notes_on_the_results": {"notes": ["With a gap as narrow as this crystal's, r²SCAN+rVV10 can put the wrong valley lowest, as it does in Ge.", "Through its 6 I, Pt1 shares edges with 2 Pt, and corners with 4 Pt (Pt–I–Pt 169 to 178°). Through its 6 I, Pt2 shares edges with 3 Pt, and corners with 2 Pt (Pt–I–Pt 169 to 178°).", "The relaxed crystal is itself among the listed phases, one from the Materials Project, and the Materials Project or the COD lists a sample in its space group.", "No moments survive from a start with parallel spins.", "The band gap is direct, at a point near k = (0.47, 0.47, 0.22). The valence bands are as high at M, to within 0.01 eV. Here k is in the reciprocal axes of the conventional cell.", "Spin–orbit coupling changes the gap by at most a third, and on average narrows the direct gaps by under a third of the least one, so the bands are taken not to be inverted by it. Its band edges weren't searched for again with spin–orbit coupling, so its gap with that may be too wide.", "In our tests on compounds of Rh, Ir, Pd, Pt or Au with oxygen or a halogen, so narrow a gap in r²SCAN+rVV10 was typically 45 to 65% narrower than HSE06's, which may itself be too wide."], "on_the_method": {"known_error": "On compounds with a large volume per atom in our tests, it missed measured formation enthalpies by 0.06 eV per atom and volumes by 1.7% on average. Its competing phases and elements may have used any of our builds. Put on one zero, their energies agreed within 0.13 meV per atom in nine of ten, but about one magnetic run in fifty ended in another state."}}, "run_times": {"relaxation_and_ground_state": ["The learned potential PET-MAD, first guess at the structure, which DFT may not use (44 atoms): 11 s on 4 vCPUs (AMD EPYC).", "Our DFT code, r²SCAN+rVV10 single point, 4 runs (44 atoms): from 19 s (8 k-points, spin-polarised) to 85 s (36 k-points) on 16 vCPUs, summing to 3.4 min.", "Our DFT code, r²SCAN+rVV10 relaxation, 2 runs (44 atoms): 2.6 min (36 k-points, 5 steps) and 2.7 min (3×3×3 k-mesh, 8 steps) on 16 vCPUs (Intel Xeon).", "Our DFT code, r²SCAN+rVV10 single point with band energies, 5 runs (44 atoms, 3×3×3 k-mesh): from 88 s (bands at 5 k-points) to 6.8 min (bands at 65 k-points) on 16 vCPUs (Intel Xeon), summing to 19 min.", "Our DFT code, r²SCAN+rVV10+SOC single point with band energies (44 atoms, 3×3×3 k-mesh, bands at 12 k-points): 5.2 min on 16 vCPUs (Intel Xeon).", "Together these used 8.8 vCPU-hours."]}}